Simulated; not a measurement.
{"formula": "Fe4Pt5Ag", "space_group": "P4/mmm", "property": "orbital make-up of the electronic states", "method": {"name": "r²SCAN, with Löwdin's projections of the states", "program": "our DFT code", "known_error": "In our tests on 61 crystals, our DFT code and VASP agreed within 0.05 eV on a centre and 1 point on a share nine times in ten, but another choice of orbitals often changes a share by 10 to 60% of itself, and typically moves a centre by 0.1 eV, or by 0.3 for an early metal's d and 0.7 for a metal's p."}, "notes": ["Our DFT code projects the states on free atoms' orbitals, made orthogonal by Löwdin's method, and our own script averages over energy, so counts and shares are approximate.", "A shell's centre is the mean energy of the middle 80% of its filled states, over all its element's atoms, and its marks are the means around their 10% and 90% points. Its count includes its share of the bonds, so a formally empty shell has one too.", "Energies are from the Fermi level, and states are counted down to −12 eV. A shell may have gaps between its marks, so its centre is a mean and needn't be a level. Weight in a distant band can pull a mark far out, and the centre too.", "Densities of states are of both spins, and are converged to about 5%, except beside narrow peaks and in dips. Those at the Fermi level are averaged over about 0.1 eV, so beside a steep edge they take in its tail.", "The rest of the states lies in shells that aren't named, such as most elements' outer s, or in no orbital, as between the atoms. Most metals' empty p shells aren't projected on, so their neighbours' counts and shares take in part of that weight.", "These states are calculated without spin–orbit coupling, which would split Pt 5d.", "The remaining notes are on the crystal's structure and ground state.", "r²SCAN puts the magnetic metals Cr, Fe and Co too low in energy beside many of their compounds, so one that has been made can seem unstable, most of all where that element is among its competing phases.", "r²SCAN can give a metal moments that are too large, or that the real one lacks, and can choose the wrong order."], "caution": "The crystal's structure or ground state is in some doubt; see the notes after the results.", "structure": {"cell": {"a": 2.754, "c": 18.959}, "sites": [["Fe", "2g", 0, 0, 0.0973], ["Fe", "2g", 0, 0, 0.2925], ["Pt", "1c", 0.5, 0.5, 0], ["Pt", "2h", 0.5, 0.5, 0.1947], ["Pt", "2h", 0.5, 0.5, 0.3861], ["Ag", "1b", 0, 0, 0.5]], "relaxed_in": "r²SCAN", "starting_structure": "a calculated one from the Alexandria database"}, "values": {"filled_shells": {"Fe 3d": {"electrons_per_atom": 6.5, "centre_eV": -3.38, "lower_mark_eV": -5.6, "upper_mark_eV": -0.7}, "Pt 5d": {"electrons_per_atom": 9.1, "centre_eV": -3.56, "lower_mark_eV": -5.9, "upper_mark_eV": -1.3}, "Ag 4d": {"electrons_per_atom": 9.8, "centre_eV": -4.5, "lower_mark_eV": -6.1, "upper_mark_eV": -2.5}}, "states_at_the_fermi_level_per_eV_per_atom": 0.63, "mean_states_per_eV_per_atom_in_ranges_from_the_fermi_level": {"−1.5 to 0 eV": 0.88, "−0.3 to 0 eV": 0.71, "0 to 0.3 eV": 0.54, "0 to 1.5 eV": 0.72}, "shares_at_the_fermi_level_percent": {"Fe 3d": 57, "Pt 5d": 22, "Ag 4d": 1, "the rest": 20}, "states_at_the_fermi_level_per_eV_per_atom_of_its_element": {"Fe 3d": 0.89, "Pt 5d": 0.27, "Ag 4d": 0.087}}, "ground_state": {"method": "r²SCAN", "program": "our DFT code", "energy_above_hull_meV_per_atom": 11, "magnetic_order": "ferromagnetic", "kind_of_order_is_decided_in_this_method": false}, "notes_on_the_results": {"notes": ["Within 1.5 eV of the Fermi level the density of states, per eV and atom and averaged over about 0.1 eV, is highest (1.25) at −1.25 eV. Within 1.5 eV of the Fermi level it is lowest (0.44) at +0.55 eV.", "The remaining notes are on the crystal's structure and ground state.", "The magnetic order is undecided, since the lowest states are too close to rank with confidence."]}, "run_times": {"this_property": ["Our DFT code, r²SCAN single point with density of states (10 atoms, 507 k-points, 2,304-point k-mesh for the density of states, spin-polarised): 51 s on 16 vCPUs (AMD EPYC)."]}}